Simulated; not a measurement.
{"title": "HF breaking the Si–O back bond of (*O)₃Si(CH₃), with a second HF as the proton's relay, on amorphous SiO₂ with 4.1 Si–CH₃ per nm², at site 1", "sort": "cleavage of a back bond", "process": "chemical etching, by neutral molecules or atoms in a vacuum, with no ions, light or solvent", "equation": "(*O)₃Si(CH₃) + HF(g) + HF(g) → (*O)₂SiF(CH₃) + *OH + HF(g)", "notation": "A star marks an atom that is bound to the rest of the solid, a dot a dangling bond, and (g) one molecule or atom in the gas.", "surface": "amorphous SiO₂ with 4.1 Si–CH₃ per nm². The values are those of this slab's site 1 alone, and a glass's other sites can differ widely, even with the same formula.", "molecules": ["HF, hydrogen fluoride"], "series": [{"series": "A molecule breaks one of a surface atom's bonds (the etchant: HF; the surface: amorphous SiO₂ with 4.1 Si–CH₃ per nm²; the site: 1; the bond: to *O (a back bond); the atom's end groups: (CH₃); the atom's bonds to the solid: 3)", "what_changes": "the proton's relay", "here": "HF"}, {"series": "A molecule breaks one of a surface atom's bonds (the etchant: HF; the proton's relay: HF; the atom's end groups: (CH₃); the atom's bonds to the solid: 3; the kind of bond: one to the solid)", "what_changes": "the surface and its site", "here": "amorphous SiO₂ with 4.1 Si–CH₃ per nm²; site 1; (*O)₃Si(CH₃); bond to *O (a back bond)"}], "method": {"slab": "The slab was cut from a glass that the learned potential PET-MAD-S 1.6 quenched from the melt, and that r²SCAN+rVV10 relaxed to zero stress. Its lower part is held, and the cut bonds there are capped with H or OH. That potential chose which silanols to condense, and annealed the top, and r²SCAN+rVV10 then chose among several forms. CH₃ took the place of every silanol's OH, and one Si bears two. For this record DFT relaxed all but the 34 held atoms of the slab's 113 (Si₂₉C₆H₂₄O₅₄), in a periodic cell of 12.05 by 12.04 Å at 91° (1.45 nm²) that is 27.5 Å high. The cell's sides and the held atoms' places were set beforehand, with our DFT code, another plane-wave PAW code.", "dft": "Plane-wave PAW DFT in VASP 6.6.1, with a cutoff of 500 eV, the Γ point alone, Gaussian smearing of 0.01 eV and a dipole correction. Each gas is one molecule in a box, at the same cutoff. The PAW datasets are VASP's C_GW_new, F_GW_new, H_GW, O_GW_new and Si, whose projectors are applied in real space on slabs. Structures were converged on r²SCAN+rVV10's own forces, to 0.03 eV/Å unless a doubt says otherwise, by our optimiser, in which a learned potential only chooses the next point. Each energy is then a single point from a fresh start, with its total moment held at a whole number. Where a closed shell on a slab had orbitals that polarise easily, or a narrow gap, a start with opposed moments was tried too, and a triplet if that won, if the gap was narrow or, in r²SCAN+rVV10, if one atom had filled and empty levels close together. A molecule with a small gap was tried at other total moments. Other methods began from r²SCAN+rVV10's moments, and on a slab kept an open shell's total. The lowest state is given, and that search can miss a lower one. The values in HSE06-D3(BJ), rev-vdW-DF2 and RPBE are such single points on r²SCAN+rVV10's structures, and not those methods' own minima or saddles. RPBE has no dispersion term, so can put a state that dispersion binds, as it does a large adsorbed molecule, far too high. Short launches in RPBE start each run, seed its spins, and print the charges of r²SCAN+rVV10's orbitals, which they then hold still. Their energies and forces, of which VASP can warn, aren't used. HSE06's exact exchange is on VASP's coarser grid (PRECFOCK = Fast), which by an estimate puts about 1% of such cases off by 0.02 to 0.05 eV, or over 10% of a small value.", "search": "Paths were searched with the potential PET-MAD (PET-MAD-S 1.6, learned from r²SCAN without spin), with D3(BJ) added. From 3 choices of reacting atoms it relaxed 179 poses with the bonds half made, tried to climb from 26 of them to saddles, and drove the bonds from 16 other starts, and found 41 paths, repeats included. 5 of the lowest paths were then tried in DFT. The record gives one that runs downhill from the gas if there is one, and otherwise the lowest, preferring those without side reactions. Each saddle has a negative curvature in DFT, and was followed down on both sides. A lower path, or another reaction altogether, may exist. Any barrier between the gas and the path's start wasn't searched for in DFT. Beside those counts, a second search from 40 new starts, with another learned potential, offered DFT two further paths. The path that is given came from it. The lowest product was also sought by a second search, from new starts. Adsorbed forms were then sought again, by 234 relaxations on PET-MAD, this time also keeping those in which a proton passes to a base. DFT relaxed none of the new forms.", "clusters": "A value “on a cluster” is the slab's in HSE06-D3(BJ), plus the named method's less HSE06-D3(BJ)'s on CH10F2O3Si2, which is cut from each structure around the reacting atoms, with H on its 5 cut bonds. A gas is its own cluster. Those runs are PySCF's, all-electron and scalar-relativistic (X2C), with density fitting and no counterpoise correction. The functionals are in x2c-TZVPPall with added diffuse functions, and the VV10 and rVV10 terms are evaluated on densities that were converged without them. CCSD(T) is on restricted Hartree–Fock orbitals in x2c-TZVPPall, with a frozen core, and without the empty natural orbitals that MP2 and HSE06 hardly fill. MP2 adds those orbitals and the step to x2c-QZVPPall with diffuse functions, without extrapolating. Whatever the cluster leaves out, such as most of a molecule's binding by dispersion, stays the hybrid's. As a test of the cut, the change from r²SCAN+rVV10 to HSE06-D3(BJ) in the barrier differs by 0.01 eV between cluster and slab, or 1% of that value. In six steps of deposition, ωB97M-V's values on a cluster lay a mean 0.07 eV (6%) from its values on the whole slab in our DFT code, mostly binding more, and 0.19 eV (25%) for one adsorption.", "zero_point_terms": "They are harmonic, from the vibrations of 13 atoms at and around the reacting bonds, with all the others held. DFT's are from central differences of 0.03 Å, which soften the turning of an X–H, so that a free H₂'s or HF's reads up to about 200i cm⁻¹. "}, "known_errors": ["Where 17 saddles from the same search were set against experiments, mostly for small molecules on silicon and metals, r²SCAN+rVV10's energy from the gas was off by 0.38 eV on average (70% of their mean size), and too low in 16. Against seven measured activation energies of eliminations from silanes, halodisilanes and germanes in the gas, r²SCAN+rVV10 with zero-point terms was off by 0.18 eV on average (8%), and missed our mark on the changes between like reactions (0.28 eV off, or about 100% of their mean size). On those molecules ωB97M-V (7%) and CCSD(T) (5%) met our marks. The highest step of one atom's removal didn't predict the measured activation energies of eight whole etches of Si and SiO₂, and missed our mark. Three of those, all by halogens or their atoms, had a stage for which no path to a stable product was found, and the other five were off by 0.8 eV on average (about 80%). These checks, and any counts of repeated searches, are from calculations in our DFT code, another code. The quickest 26 of 28 steps that were searched afresh in both codes had the same sort of outcome, though in one a search found only a part of the path. Their r²SCAN+rVV10 barriers and other energies differed by a mean 0.018 eV (under 2%), and by at most 0.05 eV but for two reaction energies (0.13 and 0.28 eV), whose searches probably found different products. The other 2 weren't compared.", "In a random 44 steps with a whole barrier, a harder search from another seed moved that by a mean 0.04 eV (3%), and lowered no highest saddle by over 0.05 eV, but in two it found only a barrier 0.3 or 0.5 eV (5 or 48%) higher. Of eight with a partial or stray path, it lowered one by 1.05 eV (75% of those barriers' mean). Of 11 with no barrier, it gave a saddle in one. ", "Energies are electronic ones, extrapolated to no smearing, with no zero-point, thermal or entropy terms and no spin–orbit coupling. They hold for this slab and coverage, and the slab's size wasn't varied for this case.", "A lower adsorbed form may still lie nearby. "], "doubts": ["This is one patch of 1.5 nm² of one glass, whose sites differ from each other and from other patches'. It has strained small rings, and hollows about 5 Å deep. Its CH₃ are crowded, so taking one off can also release strain."], "reacting_bonds": {"mechanism_searched": "The reacting Si atom gains F, and the O atom from which it parts gains H. The proton goes by way of a second HF, which takes it and gives up one of its own.", "site_and_mechanism": "by a relay", "bonds_to_form": ["Si79–F114", "F116–H115", "O70–H117"], "bonds_to_break": ["F114–H115", "F116–H117", "Si79–O70"]}, "outcome": "Two saddles were found on the path.", "values": [{"quantity": "barrier", "definition": "The energy of saddle 1 less that of the path's start. It's the path's largest rise from a minimum to a later saddle.", "eV": {"r²SCAN+rVV10": 0.74, "CCSD(T) on a cluster": 1.0, "HSE06-D3(BJ)": 0.89, "rev-vdW-DF2": 0.72, "RPBE": 1.01, "ωB97M-V on a cluster": 0.87}, "agreement": "The slab's 3 methods with dispersion span 0.17 eV, or 23% of r²SCAN+rVV10's value.", "zero_point_term_to_add_eV": {"r²SCAN+rVV10": -0.06}}, {"quantity": "saddle's energy from the gas", "definition": "The energy of saddle 1 less that of the reactants apart. It's negative where the saddle lies below the gas's level.", "eV": {"r²SCAN+rVV10": -0.21, "CCSD(T) on a cluster": 0.24, "HSE06-D3(BJ)": 0.05, "rev-vdW-DF2": -0.16, "RPBE": 0.6, "ωB97M-V on a cluster": 0.05}, "agreement": "The slab's 3 methods with dispersion disagree on the sign, and span 0.26 eV, or 124% of r²SCAN+rVV10's value. RPBE, without dispersion, has the opposite sign to r²SCAN+rVV10. CCSD(T) on a cluster has the opposite sign to r²SCAN+rVV10. ωB97M-V on a cluster has the opposite sign to r²SCAN+rVV10.", "zero_point_term_to_add_eV": {"r²SCAN+rVV10": 0.1}}, {"quantity": "reverse barrier", "definition": "The energy of saddle 1 less that of the path's end. It's the largest such rise on the way back from the path's end.", "eV": {"r²SCAN+rVV10": 0.39, "CCSD(T) on a cluster": 0.63, "HSE06-D3(BJ)": 0.47, "rev-vdW-DF2": 0.34, "RPBE": 0.79, "ωB97M-V on a cluster": 0.5}, "agreement": "The slab's 3 methods with dispersion span 0.13 eV, or 33% of r²SCAN+rVV10's value.", "zero_point_term_to_add_eV": {"r²SCAN+rVV10": -0.05}}, {"quantity": "adsorption energy", "definition": "The energy of the path's start less that of the reactants apart. It's negative where the gas binds, before it reacts. Only places near the reacting sites were searched.", "eV": {"r²SCAN+rVV10": -0.95, "CCSD(T) on a cluster": -0.76, "HSE06-D3(BJ)": -0.84, "rev-vdW-DF2": -0.88, "RPBE": -0.42, "ωB97M-V on a cluster": -0.82}, "agreement": "The slab's 3 methods with dispersion agree on the sign, and span 0.11 eV, or 12% of r²SCAN+rVV10's value. RPBE, without dispersion, has the same sign as r²SCAN+rVV10.", "zero_point_term_to_add_eV": {"r²SCAN+rVV10": 0.15}}, {"quantity": "reaction energy", "definition": "The energy of the products apart less that of the reactants apart. It's negative where the step releases energy. The surface after was relaxed from this path's end, and may not be in its lowest form.", "eV": {"r²SCAN+rVV10": -0.2, "CCSD(T) on a cluster": -0.07, "HSE06-D3(BJ)": -0.08, "rev-vdW-DF2": -0.15, "RPBE": -0.02, "ωB97M-V on a cluster": -0.11}, "agreement": "The slab's 3 methods with dispersion agree on the sign, and span 0.12 eV, or 60% of r²SCAN+rVV10's value.", "zero_point_term_to_add_eV": {"r²SCAN+rVV10": 0.07}}, {"quantity": "reaction energy to the lowest product found", "definition": "The same equation's energy, to the lowest product of a separate search over sites and conformers, which a learned potential proposed and DFT relaxed. No path to that product was calculated. This case's series take this value. Its route or site: by a relay. In it O68 is bonded to H117 and Si62; Si79 is bonded to F114, O70, O80 and C90; F114 is bonded to Si79; H117 is bonded to O68.", "eV": {"r²SCAN+rVV10": -2.14, "HSE06-D3(BJ)": -2.06, "rev-vdW-DF2": -2.04, "RPBE": -2.03}, "agreement": "The slab's 3 methods with dispersion agree on the sign, and span 0.10 eV, or 5% of r²SCAN+rVV10's value. RPBE, without dispersion, has the same sign as r²SCAN+rVV10."}, {"quantity": "reaction energy before anything leaves", "definition": "The energy of the path's end less that of the reactants apart.", "eV": {"r²SCAN+rVV10": -0.6, "CCSD(T) on a cluster": -0.39, "HSE06-D3(BJ)": -0.42, "rev-vdW-DF2": -0.5, "RPBE": -0.19, "ωB97M-V on a cluster": -0.45}, "agreement": "The slab's 3 methods with dispersion agree on the sign, and span 0.18 eV, or 30% of r²SCAN+rVV10's value. RPBE, without dispersion, has the same sign as r²SCAN+rVV10.", "zero_point_term_to_add_eV": {"r²SCAN+rVV10": 0.15}}, {"quantity": "desorption energy of what leaves", "definition": "The energy of the products apart less that of the path's end. It includes the surface's relaxation afterwards, and no barrier to it was searched for. In r²SCAN+rVV10 its surface after the step lies 1.93 eV above the lowest product found, so a better way to the gas may need up to that much less.", "eV": {"r²SCAN+rVV10": 0.4, "CCSD(T) on a cluster": 0.32, "HSE06-D3(BJ)": 0.34, "rev-vdW-DF2": 0.36, "RPBE": 0.17, "ωB97M-V on a cluster": 0.34}, "agreement": "The slab's 3 methods with dispersion agree on the sign, and span 0.06 eV, or 15% of r²SCAN+rVV10's value. RPBE, without dispersion, has the same sign as r²SCAN+rVV10.", "zero_point_term_to_add_eV": {"r²SCAN+rVV10": -0.07}}], "rate_constants": {"about": "log₁₀ of rates in s⁻¹ over one saddle at one site, by harmonic transition-state theory. Each takes its method's energies, and r²SCAN+rVV10's quantum vibrations of the atoms that the zero-point terms cover, with those under 50 cm⁻¹ raised to that. The spread is that of the methods with dispersion. It isn't the whole error, since tunnelling, other paths, anharmonic motion and the other atoms' entropy are left out. None is given where a barrier is too low for the theory, or from a molecule that the method binds by under 3kT. They haven't been checked against measurements, and aren't rates of growth or etching.", "tables": [{"of": "From the path's start over saddle 1. The molecule can desorb instead, so this doesn't rank gases by how readily they react.", "rates": [{"celsius": 25, "log10_per_second": {"r²SCAN+rVV10": -0.3, "CCSD(T) on a cluster": -4.6, "HSE06-D3(BJ)": -2.8, "rev-vdW-DF2": 0.2, "RPBE": -4.9, "ωB97M-V on a cluster": -2.4}, "spread_in_decades": 4.8}, {"celsius": 250, "log10_per_second": {"r²SCAN+rVV10": 4.5, "CCSD(T) on a cluster": 2.0, "HSE06-D3(BJ)": 3.0, "rev-vdW-DF2": 4.7, "RPBE": 1.9, "ωB97M-V on a cluster": 3.2}, "spread_in_decades": 2.7}, {"celsius": 600, "log10_per_second": {"r²SCAN+rVV10": 6.9, "CCSD(T) on a cluster": 5.5, "HSE06-D3(BJ)": 6.1, "rev-vdW-DF2": 7.1, "RPBE": 5.4, "ωB97M-V on a cluster": 6.2}, "spread_in_decades": 1.6}]}, {"of": "Backwards from the path's end over saddle 1. The molecule can desorb instead, so this doesn't rank gases by how readily they react.", "rates": [{"celsius": 25, "log10_per_second": {"r²SCAN+rVV10": 5.6, "CCSD(T) on a cluster": 1.7, "HSE06-D3(BJ)": 4.3, "rev-vdW-DF2": 6.5, "RPBE": -1.1, "ωB97M-V on a cluster": 3.8}, "spread_in_decades": 4.8}, {"celsius": 250, "log10_per_second": {"r²SCAN+rVV10": 7.7, "CCSD(T) on a cluster": 5.5, "HSE06-D3(BJ)": 7.0, "rev-vdW-DF2": 8.2, "RPBE": null, "ωB97M-V on a cluster": 6.7}, "spread_in_decades": 2.7}, {"celsius": 600, "log10_per_second": {"r²SCAN+rVV10": 8.7, "CCSD(T) on a cluster": 7.4, "HSE06-D3(BJ)": 8.3, "rev-vdW-DF2": 9.0, "RPBE": null, "ωB97M-V on a cluster": 8.1}, "spread_in_decades": 1.6}]}]}, "states": {"about": "All of these are r²SCAN+rVV10's, unless a key names another method. An atom's number is its place in the cell, and a bonded neighbour is any atom within about 1.3 times the sum of the covalent radii, which at a saddle can be a mere contact. Energies count from the surface before the step, with any arriving gas far away. An imaginary wavenumber is from DFT's curvature along a direction that the optimiser's model gave, so its size is roughly a lower limit. Stiff vibrations are the harmonic ones above 1300 cm⁻¹, of the atoms around the reacting bonds alone. A slab's gap and edges are those of the whole thin slab at its k-points, surface states and underside included, so they aren't the material's own. Where a molecule has no bound empty level, its LUMO is a state of its box. The dipole is the whole cell's, and is positive where its positive end is on top. Bader's charges are from VASP's smooth valence density, in basins that critic2 found, and in tests lay up to 0.23 e from those of our DFT code (about 6% of Si's, and 10% of H's). ", "in_order": [{"state": "the surface before the step", "is": "a minimum", "lengths_Å": {"Si79–O70": 1.62}, "stiff_vibrations_per_cm": [1448, 1453, 3032, 3105, 3135], "bonded_neighbours_Å": {"O70": "Si79 1.62, Si72 1.65", "Si79": "O70 1.62, O80 1.64, O68 1.67, C90 1.85"}, "bader_charges_e": {"O70": -1.63, "Si79": 3.11}, "gap_eV": {"r²SCAN+rVV10": 6.14, "HSE06-D3(BJ)": 6.96}, "band_edges_from_the_vacuum_eV": {"r²SCAN+rVV10": {"highest_filled": -7.25, "lowest_empty": -1.11}, "HSE06-D3(BJ)": {"highest_filled": -7.94, "lowest_empty": -0.98}}, "dipole_e_Å": 0.11, "angles_deg": {"Si79–O70–Si72": 124}}, {"state": "the first arriving gas", "is": "a molecule of HF", "lengths_Å": {"F114–H115": 0.92}, "stiff_vibrations_per_cm": [4055], "bonded_neighbours_Å": {"F114": "H115 0.92", "H115": "F114 0.92"}, "bader_charges_e": {"F114": -0.77, "H115": 0.77}, "homo_lumo_gap_eV": {"r²SCAN+rVV10": 9.72, "HSE06-D3(BJ)": 10.73}}, {"state": "the second arriving gas", "is": "a molecule of HF", "lengths_Å": {"F116–H117": 0.92}, "stiff_vibrations_per_cm": [4055], "bonded_neighbours_Å": {"F116": "H117 0.92", "H117": "F116 0.92"}, "bader_charges_e": {"F116": -0.77, "H117": 0.77}, "homo_lumo_gap_eV": {"r²SCAN+rVV10": 9.72, "HSE06-D3(BJ)": 10.73}}, {"state": "the path's start", "is": "a minimum", "energy_eV": -0.95, "lengths_Å": {"Si79–F114": 3.78, "F116–H115": 1.63, "O70–H117": 1.58, "F114–H115": 0.94, "F116–H117": 0.97, "Si79–O70": 1.65}, "stiff_vibrations_per_cm": [1448, 1454, 3033, 3110, 3119, 3134, 3576], "bonded_neighbours_Å": {"O70": "Si79 1.65, Si72 1.69", "Si79": "O80 1.64, O70 1.65, O68 1.66, C90 1.84", "F114": "H115 0.94", "H115": "F114 0.94", "F116": "H117 0.97", "H117": "F116 0.97"}, "bader_charges_e": {"O70": -1.61, "Si79": 3.1, "F114": -0.82, "H115": 0.79, "F116": -0.86, "H117": 0.83, "sum over the atoms from the gas": -0.06}, "gap_eV": {"r²SCAN+rVV10": 6.32, "HSE06-D3(BJ)": 7.2}, "dipole_e_Å": -0.34}, {"state": "saddle 1", "is": "a saddle", "energy_eV": -0.21, "lengths_Å": {"Si79–F114": 2.02, "F116–H115": 1.13, "O70–H117": 1.09, "F114–H115": 1.16, "F116–H117": 1.31, "Si79–O70": 1.76}, "angles_deg": {"H115–F114–Si79": 106, "O70–Si79–F114": 80, "F114–H115–F116": 159, "H117–F116–H115": 83, "F116–H117–O70": 162, "Si79–O70–H117": 109}, "imaginary_wavenumber_per_cm": 388, "stiff_vibrations_per_cm": [1391, 1445, 1454, 1717, 2096, 3027, 3109, 3150], "bonded_neighbours_Å": {"O70": "H117 1.09, Si72 1.72, Si79 1.76", "Si79": "O80 1.64, O68 1.73, O70 1.76, C90 1.86, F114 2.02", "F114": "H115 1.16, Si79 2.02", "H115": "F116 1.13, F114 1.16", "F116": "H115 1.13", "H117": "O70 1.09"}, "bader_charges_e": {"O70": -1.56, "Si79": 3.1, "F114": -0.81, "H115": 0.73, "F116": -0.76, "H117": 0.7}, "gap_eV": {"r²SCAN+rVV10": 6.4, "HSE06-D3(BJ)": 7.36}, "dipole_e_Å": -0.16}, {"state": "intermediate 1", "is": "a minimum", "energy_eV": -0.36, "lengths_Å": {"Si79–F114": 1.73, "F116–H115": 0.96, "O70–H117": 0.99, "F114–H115": 1.57, "F116–H117": 1.73, "Si79–O70": 1.92}}, {"state": "saddle 2", "is": "a saddle", "energy_eV": -0.34, "lengths_Å": {"Si79–F114": 1.67, "F116–H115": 0.94, "O70–H117": 0.97, "F114–H115": 1.69, "F116–H117": 1.88, "Si79–O70": 2.21}, "angles_deg": {"H115–F114–Si79": 113, "O70–Si79–F114": 75, "F114–H115–F116": 154, "H117–F116–H115": 82, "F116–H117–O70": 145, "Si79–O70–H117": 107}, "stiff_vibrations_per_cm": [1443, 1456, 3029, 3105, 3121, 3566, 3647], "bonded_neighbours_Å": {"O70": "H117 0.97, Si72 1.69, Si79 2.21", "Si79": "O80 1.64, O68 1.71, O70 2.21, F114 1.67, C90 1.86", "F114": "Si79 1.67", "H115": "F116 0.94", "F116": "H115 0.94", "H117": "O70 0.97"}, "bader_charges_e": {"O70": -1.47, "Si79": 3.12, "F114": -0.86, "H115": 0.78, "F116": -0.79, "H117": 0.67}, "gap_eV": {"r²SCAN+rVV10": 6.26, "HSE06-D3(BJ)": 7.17}, "dipole_e_Å": -0.03}, {"state": "the path's end", "is": "a minimum", "energy_eV": -0.6, "lengths_Å": {"Si79–F114": 1.6, "F116–H115": 0.94, "O70–H117": 0.96, "F114–H115": 1.76, "F116–H117": 1.97, "Si79–O70": 3.38}, "stiff_vibrations_per_cm": [1436, 1444, 3030, 3111, 3123, 3730, 3777], "bonded_neighbours_Å": {"O70": "H117 0.96, Si72 1.65", "Si79": "F114 1.60, O80 1.63, O68 1.66, C90 1.83", "F114": "Si79 1.60", "H115": "F116 0.94", "F116": "H115 0.94", "H117": "O70 0.96"}, "bader_charges_e": {"O70": -1.5, "Si79": 3.12, "F114": -0.85, "H115": 0.79, "F116": -0.8, "H117": 0.69}, "gap_eV": {"r²SCAN+rVV10": 5.74, "HSE06-D3(BJ)": 6.59}, "dipole_e_Å": 0.0}, {"state": "the surface after the step", "is": "a minimum", "lengths_Å": {"Si79–F114": 1.59, "O70–H117": 0.96, "Si79–O70": 3.34}, "stiff_vibrations_per_cm": [1438, 1445, 3029, 3110, 3122, 3855], "bonded_neighbours_Å": {"O70": "H117 0.96, Si72 1.65", "Si79": "F114 1.59, O80 1.64, O68 1.67, C90 1.84", "F114": "Si79 1.59", "H117": "O70 0.96"}, "bader_charges_e": {"O70": -1.47, "Si79": 3.12, "F114": -0.85, "H117": 0.66}, "gap_eV": {"r²SCAN+rVV10": 5.72, "HSE06-D3(BJ)": 6.53}, "band_edges_from_the_vacuum_eV": {"r²SCAN+rVV10": {"highest_filled": -6.84, "lowest_empty": -1.12}, "HSE06-D3(BJ)": {"highest_filled": -7.54, "lowest_empty": -1.0}}, "dipole_e_Å": 0.16}, {"state": "the leaving gas", "is": "a molecule of HF", "lengths_Å": {"F116–H115": 0.92}, "stiff_vibrations_per_cm": [4048], "bonded_neighbours_Å": {"H115": "F116 0.92", "F116": "H115 0.92"}, "bader_charges_e": {"H115": 0.75, "F116": -0.75}, "homo_lumo_gap_eV": {"r²SCAN+rVV10": 9.72, "HSE06-D3(BJ)": 10.72}}]}, "structures": {"about": "Positions in Å of the reacting groups and the atoms that hold them, with the vacuum along +z. The minima and saddles are r²SCAN+rVV10's. The slab is periodic in its plane, so two bonded atoms may be printed a cell apart.", "the path's start": "O68 11.71 6.20 13.42; O70 9.75 6.96 15.03; Si72 8.56 5.83 14.63; Si79 11.37 6.61 15.00; O80 12.11 8.02 15.39; C90 12.00 5.36 16.19; F114 9.38 6.08 18.17; H115 9.30 6.98 17.91; F116 9.21 8.37 17.05; H117 9.40 7.96 16.20", "saddle 1": "O68 11.77 6.23 13.55; O70 9.82 6.98 14.92; Si72 8.60 5.82 14.57; Si79 11.50 6.54 15.24; O80 12.28 7.96 15.50; C90 12.31 5.04 15.97; F114 10.84 6.80 17.13; H115 10.13 7.71 17.11; F116 9.39 8.47 16.71; H117 9.52 7.76 15.62", "saddle 2": "O68 11.84 6.12 13.63; O70 9.82 7.18 14.63; Si72 8.65 5.96 14.54; Si79 11.76 6.37 15.31; O80 12.38 7.87 15.59; C90 12.89 5.00 15.89; F114 10.76 6.26 16.65; H115 10.12 7.75 17.13; F116 9.61 8.53 17.01; H117 9.60 7.92 15.22", "the path's end": "O68 12.00 6.01 13.83; O70 9.15 7.36 14.72; Si72 8.33 5.94 14.55; Si79 12.25 6.23 15.46; O80 12.60 7.81 15.70; C90 13.46 5.01 16.10; F114 10.95 6.06 16.40; H115 10.17 7.46 17.11; F116 9.56 8.12 17.37; H117 8.97 7.90 15.50"}, "run_times": ["search for the lowest product with the learned potential PET-MAD and D3(BJ), 2 runs (115 to 117 atoms): 458 to 513 s each on 16 vCPUs (AMD EPYC, Intel Xeon).", "search for the step's paths with the learned potential PET-MAD and D3(BJ) (117 atoms): 2,256 s on 16 vCPUs (Intel Xeon).", "starts for a second search with the learned potential PET-MAD and D3(BJ) (117 atoms): 498 s on 8 vCPUs (AMD EPYC).", "searches for saddles and their ends with a learned potential, and not DFT (117 atoms): 58 s on one shared H100.", "single points on a second search's paths with the learned potential PET-MAD and D3(BJ) (117 atoms): 185 s on 4 vCPUs (AMD EPYC).", "first guesses at the step's saddles with the learned potential PET-MAD and D3(BJ) (115 atoms): 441 s on 16 vCPUs (AMD EPYC).", "relaxations with a learned potential, and not DFT (115 atoms): 100 s on one shared H100.", "checks of the proposed structures with the learned potential PET-MAD and D3(BJ) (115 atoms): 37 s on 8 vCPUs (AMD EPYC).", "search for adsorbed complexes with the learned potential PET-MAD and D3(BJ), 2 runs (117 atoms): 740 to 775 s each on 16 vCPUs (AMD EPYC).", "single points of a molecule or a capped cluster in HSE06-D3(BJ), ωB97M-V, r²SCAN+rVV10, in a triple-zeta basis, in PySCF, 8 runs (2 to 18 atoms): 5 to 186 s each on 8 vCPUs (AMD EPYC, Intel Xeon).", "CCSD(T) of a molecule or a capped cluster in a triple-zeta basis, with MP2 in a quadruple-zeta one, in PySCF, 3 runs (2 to 14 atoms): 5 to 238 s each on 8 vCPUs (AMD EPYC, Intel Xeon).", "CCSD(T) of a molecule or a capped cluster in a triple-zeta basis, with MP2 in a quadruple-zeta one, in PySCF, 5 runs (16 to 18 atoms): 333 to 672 s each on 16 vCPUs (AMD EPYC, Intel Xeon)."]}